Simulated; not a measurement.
{"formula": "CdS", "space_group": "F-43m", "property": "a dopant's or impurity's charge states, levels and formation energy", "of": {"defect": "Na on Cd's site"}, "series": ["Guests on Cd's site in CdS (F-43m)", "Na on Cd's site in different crystals"], "results": {"r²SCAN": {"method": {"name": "r²SCAN supercell at one k-point, searched from several starting structures in PBEsol, corrected for its size, and set against HSE06's band edges, with the energies of the states that are stable or nearly so from a larger supercell of 128 atoms", "program": "VASP 6.6.1 for the supercells and the alignment of the band edges, and our DFT code for the host's permittivities, gap in HSE06 and competing phases, with our own scripts for the search, the relaxations and the size correction", "known_error": "As it's run here, 23 levels of single acceptors were 0.20 eV from measured ones on average, or 48% of their mean depth, and mostly too deep. It gave no value for 1 more, which may be the harder ones. The tests of the method as it's run here weren't blind: the calculation, and our rules for which values count, were refined after results on those cases had been seen, though nothing was fitted to them. With earlier builds and no larger supercell, a blind test missed our pass mark on 15 acceptors, whose depths were 0.20 eV from measured ones on average (75% of the mean depth), and mostly too large. Localised holes have come out as much as 0.8 eV too deep, which for Zn in Ga₂O₃ was 108% of the measured depth. Formation energies were checked only for 8 interstitial 3d metals in Si, and were 0.43 eV (16%) from measured ones on average, and mostly too low.", "formation_energies": "They are VASP's, all raised by 0.06 eV, which is our DFT code's difference from it on single points at a charge of −1, each with its own elements. That is because VASP's PAW files here are lighter."}, "values": {"host_band_gap_in_HSE06_eV": 2.11, "stable_charges": [1, 0, -1], "transition_levels": [{"charges": "+1/0", "above_valence_band_eV": null, "below_conduction_band_eV": null}, {"charges": "0/-1", "rests_on": "the carrier's orbital in the distorted cell without it, which avoids self-interaction", "above_valence_band_eV": 0.41, "below_conduction_band_eV": 1.7}], "formation_energy_with_fermi_level_at_valence_band_top_eV": {"+1": 1.28, "0": 1.41, "-1": 1.82}, "formation_energy_with_fermi_level_in_mid_gap_eV": 0.77, "growth_for_these_energies": {"favours_the_defect": "most", "chemical_potentials_from_elements_at_0_K_eV": {"Na": -1.98, "Cd": -1.54}, "in_equilibrium_with": ["solid NaS₂ from the Materials Project", "solid Na₄Cd₃S₅ (structure by analogy)"]}, "unpaired_electrons": {"+1": 0, "0": 1, "-1": 0}}, "bader_charges": {"method": "Bader's partition of r²SCAN's density in our DFT code, on VASP's structures and spins, in units of e. They are usually much smaller than formal charges.", "by_the_cell's_charge": {"+1": {"guest": 0.85, "atom_that_it_replaces": 0.94, "nearest_neighbours": [{"element": "S", "count": 4, "mean_charge": -0.79, "in_the_perfect_crystal": -0.94}]}, "−1": {"guest": 0.84, "atom_that_it_replaces": 0.94, "nearest_neighbours": [{"element": "S", "count": 4, "mean_charge": -1.02, "in_the_perfect_crystal": -0.94}]}}}, "second_code": {"method": "Our DFT code repeated the stable states in r²SCAN as single points on VASP's structures and spins, with its own PAW files and its own energies of the elements. It then searched each for a lower electronic state, with the spin free and the atoms held. The structures, the band edges, any change in a larger supercell and any hydrogen-like estimate are taken from the first calculation, so those aren't checked. For a localised carrier only the closed shell at its structure was repeated, since its energy is taken from that.", "levels_above_valence_band": {"(0/−1)": {"VASP_eV": 0.41, "dft_eV": 0.42, "difference_as_percent_of_the_gap": 0.3}}, "formation_energy_from_the_elements_in_mid_gap": {"VASP_eV": 0.27, "dft_eV": 0.33, "difference_as_percent": 21.1}, "search_by_charge": {"+1": "It found no state more than 0.05 eV lower.", "−1": "It found no state more than 0.05 eV lower."}}}, "HSE06": {"method": {"name": "HSE06 supercell at one k-point, with the atoms relaxed from where r²SCAN left them after a search in PBEsol, and corrected for its size, with r²SCAN's changes of energy in a larger supercell of 128 atoms", "program": "Our DFT code, after the semilocal runs in VASP 6.6.1, with our own scripts for the search, the relaxations and the size correction", "known_error": "As it's run here, 22 levels of single acceptors were 0.12 eV from measured ones on average, or 29% of their mean depth. It gave no value for 2 more, which may be the harder ones. The tests of the method as it's run here weren't blind: the calculation, and our rules for which values count, were refined after results on those cases had been seen, though nothing was fitted to them. It usually binds a localised hole less deeply than the study in r²SCAN does."}, "values": {"host_band_gap_eV": 2.11, "stable_charges": null, "transition_levels": [{"charges": "+1/-1", "above_valence_band_eV": null, "below_conduction_band_eV": null}]}}, "DD-RSH-CAM": {"method": {"name": "DD-RSH-CAM supercell at one k-point, with the atoms relaxed from where r²SCAN left them after a search in PBEsol, and corrected for its size, with r²SCAN's changes of energy in a larger supercell of 128 atoms", "program": "Our DFT code, after the semilocal runs in VASP 6.6.1, with our own scripts for the search, the relaxations and the size correction", "known_error": "As it's run here, 20 levels of single acceptors were 0.53 eV from measured ones on average, or 122% of their mean depth, and mostly too deep. We count that as a miss. It gave no value for 4 more, which may be the harder ones. The tests of the method as it's run here weren't blind: the calculation, and our rules for which values count, were refined after results on those cases had been seen, though nothing was fitted to them. Localised holes have come out over 1 eV too deep, which for Li in MgO is over 150% of the measured depth."}, "values": {"host_band_gap_eV": 2.68, "stable_charges": [1, -1], "transition_levels": [{"charges": "+1/-1", "above_valence_band_eV": 0.71, "below_conduction_band_eV": 1.97}]}}}, "formation_energy_from_the_elements_in_mid_gap": {"about": "The guest comes from its element at 0 K, and any atom that it replaces returns to its own, so no compound limits their chemical potentials. The Fermi level is in the middle of HSE06's gap, and each method has its own lowest charge there. The elements have r²SCAN's structures and magnetic orders in each method, but for weak moments and moves worth under 0.05 eV, and any change that r²SCAN found in a larger supercell is added in each. Unless it's noted otherwise, the r²SCAN and rev-vdW-DF2 values are VASP's, shifted by our DFT code's difference from it on single points in r²SCAN. The HSE06 value comes from the same code and supercells as its levels, with no dispersion forces. The rev-vdW-DF2 value comes from single points in VASP on r²SCAN's structures and spins, at each charge within 0.5 eV of the lowest in r²SCAN. HSE06's and rev-vdW-DF2's formation energies haven't been checked against measurements.", "r²SCAN": {"program": "VASP, shifted towards our DFT code", "charge": -1, "energy_eV": 0.33}, "HSE06": {"no_value": "It isn't settled in this method."}, "rev-vdW-DF2": {"program": "VASP, shifted towards our DFT code", "charge": -1, "energy_eV": 0.29}, "agreement": {"on_the_sign": "they agree", "spread_eV": 0.04, "spread_as_percent_of_the_mean_size": 13}}, "explaining_quantities": {"about": "These are for the first supercell, and the charges that came out stable, except those whose energy is only an estimate. Each functional relaxes from the last one's structure, and stops once it's predicted to gain under 8 meV more (16 in r²SCAN, after its first step), so distances may be a few hundredths of an Å off its own minimum, or still the last one's. One k-point can split bonds that should be equal, by as much as 6% for a soft centre in a narrow gap, and so a splitting of that size doesn't show a real distortion. A guest's move off its site may be false too. Orbitals are Kohn–Sham ones at the supercell's one k-point, which misses the band edges, and count from that functional's own valence-band top with no correction for the cell's charge, so they aren't transition levels. The nearest atoms needn't all be bonded.", "host_band_edges_on_r²SCAN's_structure_with_the_mean_potentials_aligned": {"r²SCAN": {"valence_band_top_eV": 0.0, "conduction_band_bottom_eV": 1.53}, "HSE06": {"valence_band_top_eV": -0.39, "conduction_band_bottom_eV": 1.72}}, "host_static_permittivity_in_r²SCAN_principal_values": [9.1, 9.1, 9.1], "r²SCAN": {"moments_and_shares": "within VASP's atomic spheres", "nearest_atoms_of_the_replaced_atom_Å": {"S": [2.54, 2.54, 2.55, 2.55]}, "by_charge": {"+1": {"nearest_atoms_Å": {"S": [2.55, 2.55, 2.65, 2.69]}, "guest_off_its_site_Å": 0.69, "largest_move_of_a_host_atom_Å": 1.07, "the_cell's_moment_μB": 0, "highest_filled_orbital": {"eV": 0.03, "percent_on_the_guest": 1}, "lowest_empty_orbital": {"eV": 1.96, "percent_on_the_guest": 0}}, "0": {"nearest_atoms_Å": {"S": [2.6, 2.6, 2.62, 2.87]}, "guest_off_its_site_Å": 0.04, "largest_move_of_a_host_atom_Å": 0.33, "percent_of_the_trapped_carrier_on_the_guest": 0}, "-1": {"no_atom_moved_in_this_functional": true, "nearest_atoms_Å": {"S": [2.62, 2.63, 2.63, 2.64]}, "guest_off_its_site_Å": 0.04, "largest_move_of_a_host_atom_Å": 0.11, "the_cell's_moment_μB": 0, "highest_filled_orbital": {"eV": 0.03, "percent_on_the_guest": 0}, "lowest_empty_orbital": {"percent_on_the_guest": 0}}}}, "HSE06": {"moments_and_shares": "Hirshfeld's and Voronoi's, in our DFT code", "nearest_atoms_of_the_replaced_atom_Å": {"S": [2.54, 2.54, 2.55, 2.55]}, "by_charge": {"+1": {"is_settled": false, "nearest_atoms_Å": {"S": [2.56, 2.56, 2.68, 2.71]}, "guest_off_its_site_Å": 0.71, "largest_move_of_a_host_atom_Å": 1.08, "the_cell's_moment_μB": 0, "highest_filled_orbital": {"eV": 0.0, "percent_on_the_guest": 2}, "lowest_empty_orbital": {"eV": 2.65, "percent_on_the_guest": 1}}, "-1": {"is_settled": false, "no_atom_moved_in_this_functional": true, "nearest_atoms_Å": {"S": [2.62, 2.63, 2.63, 2.64]}, "guest_off_its_site_Å": 0.04, "largest_move_of_a_host_atom_Å": 0.11, "the_cell's_moment_μB": 0, "highest_filled_orbital": {"eV": -0.01, "percent_on_the_guest": 1}, "lowest_empty_orbital": {"eV": 3.11, "percent_on_the_guest": 1}}}}, "DD-RSH-CAM": {"moments_and_shares": "Hirshfeld's and Voronoi's, in our DFT code", "nearest_atoms_of_the_replaced_atom_Å": {"S": [2.54, 2.54, 2.55, 2.55]}, "by_charge": {"+1": {"nearest_atoms_Å": {"S": [2.54, 2.54, 2.67, 2.7]}, "guest_off_its_site_Å": 0.71, "largest_move_of_a_host_atom_Å": 1.08, "the_cell's_moment_μB": 0, "highest_filled_orbital": {"eV": -0.01, "percent_on_the_guest": 2}, "lowest_empty_orbital": {"eV": 3.2, "percent_on_the_guest": 1}}, "-1": {"nearest_atoms_Å": {"S": [2.62, 2.62, 2.62, 2.62]}, "guest_off_its_site_Å": 0.05, "largest_move_of_a_host_atom_Å": 0.1, "the_cell's_moment_μB": 0, "highest_filled_orbital": {"eV": -0.01, "percent_on_the_guest": 1}, "lowest_empty_orbital": {"eV": 3.72, "percent_on_the_guest": 1}}}}}, "structure": {"host": {"relaxed_in": "r²SCAN", "relaxed_by": "our DFT code", "cell": {"a": 5.878}, "sites": [["Cd", "4a", 0, 0, 0], ["S", "4c", 0.25, 0.25, 0.25]], "starting_structure": "a measured one from the Crystallography Open Database"}, "defect_in_r²SCAN": {"supercell_vectors_Å": [[-8.816, 0.0, 8.816], [0.0, 8.816, 8.816], [-8.816, 8.816, 0.0]], "the_16_nearest_atoms_from_the_guest_by_charge_Å": {"+1": [["S", -1.59, -1.04, 1.69], ["S", 1.69, -1.04, -1.59], ["S", -0.7, 2.46, -0.7], ["S", 0.79, 2.44, 0.79], ["Cd", 0.11, -2.41, -2.95], ["Cd", -2.95, -2.41, 0.11], ["Cd", -0.01, -2.41, 3.04], ["Cd", 3.04, -2.41, -0.02], ["Cd", -2.91, 0.62, 3.0], ["Cd", 3.0, 0.62, -2.91], ["S", -1.44, -3.76, -1.44], ["S", 1.54, -3.77, 1.54], ["Cd", -3.08, 0.42, -3.08], ["Cd", 3.16, 0.42, 3.16], ["S", -4.32, -0.77, -1.33], ["S", -1.33, -0.78, -4.32]], "0": [["S", 1.52, 1.51, 1.48], ["S", -1.48, 1.51, -1.52], ["S", -1.52, -1.51, 1.51], ["S", 1.67, -1.63, -1.67], ["Cd", 0.02, 2.94, 2.89], ["Cd", -2.9, 2.93, -0.03], ["Cd", -2.93, 0.01, 2.91], ["Cd", -0.02, -2.9, 2.95], ["Cd", -2.96, -2.89, 0.01], ["Cd", 2.93, 0.06, 2.93], ["Cd", -2.94, 0.06, -2.94], ["Cd", 2.92, 2.98, 0.02], ["Cd", -0.03, 2.98, -2.93], ["Cd", 3.01, -2.96, 0.05], ["Cd", -0.06, -2.96, -3.02], ["Cd", 3.0, 0.14, -3.01]], "-1": [["S", -1.5, 1.54, -1.5], ["S", -1.54, -1.49, 1.53], ["S", 1.53, -1.49, -1.54], ["S", 1.52, 1.53, 1.52], ["Cd", -0.03, -2.89, 2.94], ["Cd", 2.94, -2.89, -0.04], ["Cd", 0.03, -2.89, -2.95], ["Cd", -2.95, -2.89, 0.03], ["Cd", -2.92, 0.06, -2.93], ["Cd", -2.92, 2.95, -0.03], ["Cd", -0.03, 2.95, -2.92], ["Cd", 2.94, 0.06, 2.94], ["Cd", 0.02, 2.96, 2.92], ["Cd", -2.94, 0.01, 2.94], ["Cd", 2.94, 0.01, -2.94], ["Cd", 2.92, 2.96, 0.02]]}}}, "notes": {"on all the methods": ["Charges from +1 to −1 were calculated, in a supercell of 54 atoms whose images lie 12.5 Å apart. There, at one mean-value k-point, away from Γ, VASP relaxed 27 defect structures with PBEsol, and then, with r²SCAN, the best at each charge that the defect held. A relaxation stops, often at its first step in the second functional, once it is predicted to gain under 4 meV more in the first or 8 meV in the second (16 after its first step), and that gain is counted. One that runs out of steps may have up to 50 meV left. The size correction (after Kumagai and Oba) uses a static permittivity of 9.1. Of the structures in PBEsol, 16 began from random distortions, at charges of +1 and −1, and twelve of these came to no usable end. Where PBEsol left other forms near the best there, the lowest few were relaxed in r²SCAN too. Last, one in PBEsol began from the best structure of a nearby charge. That stage found no clearly lower state that is counted.", "This Na has no valence electron left to give once the defect's charge is −1, so at +1 the further holes are on the host's atoms.", "Only the nearest neighbours are listed, so longer bonds may be left out.", "Every value leaves out spin–orbit coupling, which in r²SCAN narrows the host's gap by 0.02 eV (1%).", "The host was relaxed with its symmetry kept. On a coarser k-mesh that both codes took, VASP's gap with the supercell's PAW files differs from our DFT code's in HSE06 by −0.006 eV (−0.3%), and in DD-RSH-CAM by +0.008 eV (+0.3%).", "DD-RSH-CAM's share of exact exchange comes from the electronic permittivity in r²SCAN, and wasn't made self-consistent. Fitted to the screening in the random-phase approximation on r²SCAN's bands, its inverse range is 1.23 Å⁻¹.", "The search can still miss a lower structure. In 91 settled defects of a random sample, twelve further random starting structures at each charge that they held lowered the least energy at some Fermi level by over 0.1 eV in 11, in r²SCAN's first supercell. The median of those falls was 0.4 eV (17% of the gap), and the largest 1.9 eV. Counting unstable charges too, 27 of 424 states fell by over 0.1 eV. This record's values include no such further random structures.", "To scale any error here, 0.1 eV is 4.7% of this crystal's gap in HSE06. The tests and other runs of ours that the methods' notes cite mostly used earlier builds of the programs."], "on r²SCAN": ["Aligned by the mean electrostatic potential, HSE06's valence-band top lies 0.39 eV below r²SCAN's, and its conduction-band bottom 0.19 eV above r²SCAN's, whose gap is 1.53 eV with the supercell's settings. Unless it is said below, a deep level stays put while those edges move, so its depth changes by that edge's shift.", "With r²SCAN, VASP also relaxed the states that are stable or nearly so in a larger supercell, of 128 atoms whose images lie 16.6 Å apart, and corrected them likewise. That changed their energies by −0.03 eV at +1, +0.05 eV at 0 with the hole trapped and −0.02 eV at −1. The results include those changes, while the structures and the relaxation that follows a capture are the first cell's. Any other charge takes the change of the nearest one that was repeated without a trapped carrier. Counting from the valence-band top, the first cell alone gave (+1/0) unsettled at 0.06 eV; (0/−1) at 0.47 eV.", "The level (+1/0) isn't settled, since if the localised hole comes out too deep, it comes out too near the valence band. The crossing (+1/−1) doesn't depend on that, and lies 0.27 eV above the valence-band top. At the level (0/−1) the hole is localised on a single S (one with 3 Cd and 1 Na neighbours), though it is at the point of spreading. Its energy is taken from the orbital that it empties, in the distorted cell with that orbital filled, since r²SCAN would spread it out, and moves with the valence-band top from r²SCAN to HSE06.", "At a charge of −1, it has 4 S at 2.63 Å, where Cd had 4 S at 2.55 Å. At a charge of +1, it has 4 S at 2.55 to 2.69 Å, where Cd had 4 S at 2.55 Å, and lies 0.7 Å off the site, and 2 S atoms have moved 1.1 Å off their sites, and two S have formed a bond of 2.11 Å. At a charge of 0 the defect has the localised hole. 47% of its orbital is on one S, with 16% in all on two more S, up to 4.5 Å away. The first S's 3 bonds to Cd, of 2.49 Å, lengthen by 0.08 Å, and its bond to Na, of 2.63 Å, lengthens by 0.24 Å. The S moves 0.22 Å relative to those neighbours.", "The following capture's numbers are only for information, and aren't settled, since the carrier is loosely trapped, and in an earlier test in GaN such a one's emission came out 0.8 eV too low, or 23% of its gap. At a charge of 0 the defect can capture an electron from the conduction-band bottom, which frees 1.70 eV. The atoms then move, by 3.1 amu^½ Å in mass-weighted distance, and give 0.37 eV to phonons, so the emission peaks at 1.33 eV. Of that relaxation, 0.13 eV is the correction for the cell's size, mostly for the ions' polarisation beyond it. The motion and its forces are only those within the cell. By the forces that set off that motion, the phonons' mean energy is 21 meV, and so the Huang–Rhys factor is 17. That makes the band 0.21 eV wide at half its height in the cold, and 0.34 eV at 300 K. The two states' parabolas cross 1.2 eV up, which is the classical barrier to capture without light. Any error in HSE06's gap passes into these energies.", "These numbers aren't settled, and are only for information. Counted from the valence-band top, the runs put the level (+1/0) at 0.13 eV.", "With the Fermi level less than 0.29 eV below the conduction-band bottom its energy is below zero, so it would form until it had pushed the Fermi level back.", "In GaN, two holes that spread as far over their neighbours as this one still came out about 0.2 eV too deep, or 6% of its gap, in the larger supercell. The charge 0 is stable by only 0.14 eV, which is within this method's error, so it may not be stable at all.", "The chemical potentials rest on energies at 0 K in r²SCAN, by our DFT code, of the elements, the host and any competing phases, each relaxed within its symmetry and searched for lower magnetic states in small cells. Those phases were picked from lists of known and predicted crystals by earlier calculations and learned potentials' estimates, so one may have been missed. Unmeasured cells that seem to be only the host with a little of the guest weren't counted.", "The potentials depend on a compound of which our lists have no measured structure. If it isn't really so stable, the defect would usually cost less."], "on HSE06": ["Our DFT code then relaxed the perfect cell and three of the defect's structures in HSE06, on the same lattice. The perfect cell's atoms hardly moved. The valence-band top is the perfect cell's highest level, moved by HSE06's step from its k-point to the true top, and the gap of 2.1 eV is HSE06's by our DFT code.", "At each structure's end our DFT code searched for a lower electronic state, with the net spin free. The atoms were held in that search, so it can miss a state that is lower only once they have moved. For the states that count it found none more than 0.03 eV lower.", "With r²SCAN, VASP also relaxed the states that are stable or nearly so in a larger supercell, of 128 atoms whose images lie 16.6 Å apart, and corrected them likewise. That changed their energies by −0.03 eV at +1, +0.05 eV at 0 and −0.02 eV at −1. HSE06 wasn't run in that cell, and its energies at those charges are given the same changes. Any other charge takes the change of the nearest one that was repeated without a trapped carrier. Where its own hole is spread and not trapped, that state takes the change of the one without it.", "As the Fermi level rises through the gap, the defect's charge seems to go from +1 to −1. (+1/−1) isn't settled: at a charge of 0, the study in r²SCAN, with self-interaction taken out, traps its hole, and the hybrid binds it less than that study does, and by under 0.6 eV if at all, starting from a structure from that study. Whatever that state's energy, the charges +1 and −1 cross 0.37 eV above the valence-band top and 1.74 eV below the conduction-band bottom, so the acceptor level is at least that deep. The charge of +1 may not be stable at all, since the state at a charge of 0 may lie lower.", "Counting from the valence-band top, the study from r²SCAN's energies, in the same gap, has (+1/0) unsettled at 0.13 eV; (0/−1) at 0.41 eV. That study's energy at a charge of 0 isn't plain r²SCAN's, whose self-interaction tends to spread a carrier. The trapped hole's energy is taken from its orbital, as calculated in the same structure without that carrier.", "At a charge of −1, it has 4 S at 2.63 Å, where Cd had 4 S at 2.55 Å. At a charge of +1, it has 4 S at 2.56 to 2.71 Å, where Cd had 4 S at 2.55 Å, and lies 0.7 Å off the site, and 2 S atoms have moved 1.1 Å off their sites, and two S have formed a bond of 2.10 Å.", "In HSE06 some of the charge is in a band at a charge of 0, so that state is left out.", "The defect's own relaxation in HSE06 gained 0.01 eV at +1 and 0.00 eV at −1. With self-interaction taken out, the study in r²SCAN traps a hole 0.41 eV from the valence-band top, at a charge of 0. Methods can differ by half an eV or more on such a carrier, even on one structure.", "These further numbers aren't settled. A state at a charge of 0 isn't counted, since some of the charge is in a band. If it is counted, then by HSE06's own states, at +1, 0 and −1, the metastable (0/−1) lies 0.23 eV above the valence-band top. The energy of so spread a hole depends on the cell. At its one k-point, the perfect crystal's highest filled level lies 0.09 eV below the valence-band top, and the hole gains up to 0.10 eV by exchange with itself."], "on DD-RSH-CAM": ["Our DFT code then relaxed the perfect cell and three of the defect's structures in DD-RSH-CAM, on the same lattice. The perfect cell's atoms hardly moved. The valence-band top is the perfect cell's highest level, moved by DD-RSH-CAM's step from its k-point to the true top, and the gap of 2.7 eV is DD-RSH-CAM's by our DFT code. DD-RSH-CAM's share of exact exchange falls from 100% at short range to 18% at long range, which is the inverse of the crystal's electronic permittivity, and is half way between at 0.4 Å.", "At each structure's end our DFT code searched for a lower electronic state, with the net spin free. The atoms were held in that search, so it can miss a state that is lower only once they have moved. For the states that count it found none more than 0.03 eV lower.", "With r²SCAN, VASP also relaxed the states that are stable or nearly so in a larger supercell, of 128 atoms whose images lie 16.6 Å apart, and corrected them likewise. That changed their energies by −0.03 eV at +1, +0.05 eV at 0 and −0.02 eV at −1. DD-RSH-CAM wasn't run in that cell, and its energies at those charges are given the same changes. Any other charge takes the change of the nearest one that was repeated without a trapped carrier. Where its own hole is spread and not trapped, that state takes the change of the one without it.", "As the Fermi level rises through the gap, the defect's charge goes from +1 to −1. (+1/−1) lies 0.71 eV above the valence-band top and 1.97 eV below the conduction-band bottom. It takes more than one electron at once (negative U), and there the charge 0 lies 0.26 eV higher.", "Counting from the valence-band top, the study from r²SCAN's energies, in HSE06's gap of 2.1 eV, has (+1/0) unsettled at 0.13 eV; (0/−1) at 0.41 eV. That puts (0/−1) 1.70 eV below HSE06's conduction-band bottom. That study's energy at a charge of 0 isn't plain r²SCAN's, whose self-interaction tends to spread a carrier. The trapped hole's energy is taken from its orbital, as calculated in the same structure without that carrier.", "At a charge of −1, it has 4 S at 2.62 Å, where Cd had 4 S at 2.55 Å. At a charge of +1, it has 4 S at 2.54 to 2.70 Å, where Cd had 4 S at 2.55 Å, and lies 0.7 Å off the site, and 2 S atoms have moved 1.1 Å off their sites, and two S have formed a bond of 2.09 Å.", "The defect's own relaxation in DD-RSH-CAM gained 0.01 eV at +1, 0.00 eV at 0 and 0.00 eV at −1. With self-interaction taken out, the study in r²SCAN traps a hole 0.41 eV from the valence-band top, at a charge of 0. Methods can differ by half an eV or more on such a carrier, even on one structure.", "The following capture's numbers are only for information, and aren't settled, since one of its two states isn't counted as stable. At a charge of 0 the defect can capture an electron from the conduction-band bottom, which frees 2.23 eV. Its luminescence isn't settled, since a carrier has a wide orbital, which in so small a cell gains too much by exchange with itself, so these numbers are only for information. The atoms then move, by 3.1 amu^½ Å in mass-weighted distance, and give 0.35 eV to phonons, so the emission peaks at 1.88 eV. Of that relaxation, 0.10 eV is the correction for the cell's size, mostly for the ions' polarisation beyond it. The motion and its forces are only those within the cell. By the forces that set off that motion, the phonons' mean energy is 22 meV, and so the Huang–Rhys factor is 16. That makes the band 0.21 eV wide at half its height in the cold, and 0.33 eV at 300 K. The two states' parabolas cross 2.5 eV up, which is the classical barrier to capture without light. Any error in DD-RSH-CAM's gap passes into these energies. This capture is at the level (0/−1), 0.45 eV above the valence-band top and 2.23 eV below the conduction-band bottom. That isn't among the levels above, since the state at a charge of 0 misses being stable by 0.26 eV where it comes nearest. In that state, with one unpaired electron and 53% of the atoms' spin on one S, it has 4 S at 2.60 to 2.87 Å, where Cd had 4 S at 2.55 Å."]}, "run_times": ["HSE06 single point, with a search for lower states, in our DFT code (54 atoms): 239 s on 8 vCPUs (Intel Xeon).", "HSE06 relaxation, with a search for lower states, in our DFT code, 4 runs (54 atoms): 140 to 840 s each on 8 vCPUs (AMD EPYC, Intel Xeon).", "HSE06 band edges of the host in our DFT code (2 atoms): 5 s on 16 vCPUs (AMD EPYC).", "DD-RSH-CAM single point, with a search for lower states, in our DFT code, 2 runs (54 atoms): 272 to 322 s each on 8 vCPUs (Intel Xeon).", "DD-RSH-CAM relaxation, with a search for lower states, in our DFT code, 4 runs (54 atoms): 147 to 564 s each on 8 vCPUs (Intel Xeon).", "DD-RSH-CAM band edges of the host in our DFT code (2 atoms): 7 s on 16 vCPUs (AMD EPYC).", "HSE06 single point of a reference in our DFT code, 2 runs (1 to 2 atoms): 14 to 17 s each on 8 vCPUs (AMD EPYC).", "r²SCAN single point, with a search for lower states, in our DFT code, 4 runs (54 atoms): 63 to 187 s each on 8 vCPUs (Intel Xeon).", "r²SCAN single point of a reference in our DFT code, 2 runs (1 to 2 atoms): 5 s each on 8 vCPUs (AMD EPYC, Intel Xeon)."]}